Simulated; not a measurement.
{"subject": "Segregation of Sb in place of Si to the coincidence interface of B20 CoSi(001) with Ti-terminated TiN(111)", "series": ["Guests in place of Si at the coincidence interface of B20 CoSi(001) with Ti-terminated TiN(111), in which the guest changes", "Sb in place of Si at the interfaces of CoSi (B20), in which the other material or the faces that meet changes"], "method": "Plane-wave PAW r²SCAN, at a cutoff of 510 eV, with no spin–orbit coupling, zero-point energy or entropy. The periodic cell has 249 sites and one guest for every 1.15 nm² of the interface, 8.8 Å from its images. Its size is fixed, and its second interface, whose atoms are held, is 13.7 Å away across the CoSi. The learned potential PET-MAD proposed forms at the interface from 78 starts. r²SCAN relaxed 7 of those forms, mostly the likeliest to be lowest. The perfect crystal, in a cell of 128 sites, was searched likewise. Throughout, the perfect crystal included, the guest replaces one Si atom. It may prefer another sort of site, which isn't compared here. A guest beside a vacancy wasn't tried, and a large one may lie lower there. Nor was it tried on the sites of the TiN or inside that, where it may lie lower. Relaxations ran to 0.015 eV/Å, looser than the program's default, on 3 k-points with a Gaussian smearing of 0.25 eV. Each energy is a single point on 22 k-points, at a smearing of 0.15 eV, with a search for lower electronic states, extrapolated to no smearing. In those the program solves a few k-points and interpolates to the rest, which isn't its default, and the search's trials take a coarser mesh. The other cells' meshes are about as dense. The other methods are such single points on r²SCAN's lowest structures, scaled to their own volume of CoSi: PBEsol (480 eV, lengths × 1.0007) and RPBE (480 eV, lengths × 1.0174). Neighbours are an element's atoms up to 1.25 times as far as its nearest. A segregation energy is a form's energy less that of the guest's lowest form in the perfect crystal, so a negative one means that the interface binds it. Whether the guest would dissolve or precipitate isn't tested.", "known_errors": "In our tests on 6 cases at interfaces, twice the area moved the lowest segregation energy by 0.04 eV on average (8% of the mean size, and at most 0.11 eV), and the change in the work of separation by 0.07 eV on average (8% of the mean size, and at most 0.18 eV). Harder searches on other potentials found a form over 0.05 eV lower, in the bulk or at the interface, in none of 20 random cases, and on the faces in 4 of 20. None of those tests had a compound wire or SiO2. ", "lab_check": "Too few measurements could be compared to pass or fail our segregation energies at interfaces. Against the only one, a loosely measured enthalpy at Al's interface with Al₂O₃, r²SCAN bound the guest too weakly, by 57% of the measured size.", "clean_interface": {"method": "r²SCAN", "surface_cells_of_wire_and_partner": [6, 15], "angle_between_their_shortest_lattice_vectors_deg": 0.0, "wire_strain_percent": 0, "partner_principal_strains_percent": [1.5, -2.4], "wire_thickness_A": 13.7, "partner_thickness_A": 9.4, "wire_atoms_in_a_full_layer": 24, "wire_atoms_added_at_the_interface": 0, "wires_outer_layers": [{"atoms": 24, "spacing_from_the_partners_first_layer_A": 2.4}], "pairs_across_the_interface": {"Co-N": {"shortest_A": 3.25}, "Co-Ti": {"shortest_A": 2.31, "within_3.43_A": {"pairs_per_nm2": 25.2, "mean_A": 2.88}}, "Si-N": {"shortest_A": 3.25}, "Si-Ti": {"shortest_A": 2.39, "within_3.25_A": {"pairs_per_nm2": 22.6, "mean_A": 2.79}}}, "work_of_separation_J_m2": 3.92, "work_of_parting_one_layer_within_the_wire_J_m2": 3.14, "doubts": ["Some of these results are doubtful; see the notes after them."], "found_by": "learned potentials' searches over translations and the number of the wire's formula units, with the lowest forms relaxed in r²SCAN. The orientation and termination were chosen, and the interface was kept sharp.", "notes_on_the_results": {"doubts": ["It has an electronic state 0.20 eV a cell below the one in which it was relaxed."]}}, "doubts": ["Some of these results are doubtful; see the notes after them."], "in_the_perfect_crystal": [{"form": "in place of Si", "r²SCAN": {"site_without_the_guest": {"neighbours": "7 Co at a mean 2.35 Å and 6 Si at a mean 2.71 Å", "Voronoi_volume_A3": 10.6}, "guest_to_neighbours_A": {"Co": [2.4, 2.41, 2.41, 2.41, 2.47, 2.47, 2.47], "Si": [2.79, 2.79, 2.79, 2.79, 2.79, 2.79]}, "guest_Voronoi_volume_A3": 11.7, "largest_move_of_the_host_A": 0.11, "guest_Bader_charge_e": 0.37}}], "at_the_interface": [{"form": "in place of Si, 1.4 Å from the plane", "such_places_per_nm2": 0.87, "r²SCAN": {"site_without_the_guest": {"neighbours": "6 Co at a mean 2.44 Å, 5 Si at a mean 2.85 Å and 3 Ti at a mean 2.98 Å", "Voronoi_volume_A3": 12.5}, "guest_to_neighbours_A": {"Co": [2.4, 2.41, 2.49, 2.52, 2.56, 2.93], "Ti": [2.79, 2.92, 3.14], "Si": [2.82, 2.86, 3.02, 3.05, 3.06]}, "guest_Voronoi_volume_A3": 13.8, "largest_move_of_the_host_A": 0.18, "guest_Bader_charge_e": -0.09, "segregation_energy_eV": -1.4}}, {"form": "in place of Si, 1.4 Å from the plane (the roomiest site)", "such_places_per_nm2": 0.87, "r²SCAN": {"site_without_the_guest": {"neighbours": "6 Co at a mean 2.47 Å, 5 Si at a mean 2.83 Å and 3 Ti at a mean 2.99 Å", "Voronoi_volume_A3": 12.6}, "guest_to_neighbours_A": {"Co": [2.41, 2.44, 2.45, 2.54, 2.62, 3.01], "Si": [2.69, 2.72, 3.08, 3.1, 3.14], "Ti": [2.76, 2.89, 3.19]}, "guest_Voronoi_volume_A3": 13.9, "largest_move_of_the_host_A": 0.17, "guest_Bader_charge_e": -0.11, "segregation_energy_eV": -1.35}}, {"form": "in place of Si, 1.6 Å from the plane", "such_places_per_nm2": 0.87, "r²SCAN": {"site_without_the_guest": {"neighbours": "6 Co at a mean 2.40 Å, 5 Si at a mean 2.77 Å and 3 Ti at a mean 3.13 Å", "Voronoi_volume_A3": 12.3}, "guest_to_neighbours_A": {"Co": [2.37, 2.41, 2.47, 2.51, 2.59, 2.89], "Si": [2.73, 2.75, 3.01, 3.02, 3.1], "Ti": [2.85, 2.97, 3.1]}, "guest_Voronoi_volume_A3": 13.7, "largest_move_of_the_host_A": 0.17, "guest_Bader_charge_e": -0.01, "segregation_energy_eV": -1.18}}, {"form": "in place of Si, 1.6 Å from the plane", "such_places_per_nm2": 0.87, "r²SCAN": {"site_without_the_guest": {"neighbours": "6 Co at a mean 2.38 Å, 5 Si at a mean 2.77 Å and 3 Ti at a mean 3.17 Å", "Voronoi_volume_A3": 11.9}, "guest_to_neighbours_A": {"Co": [2.36, 2.38, 2.44, 2.55, 2.57, 2.76], "Si": [2.79, 2.83, 2.95, 2.96, 3.0], "Ti": [2.82, 3.09, 3.28]}, "guest_Voronoi_volume_A3": 13.5, "largest_move_of_the_host_A": 0.24, "guest_Bader_charge_e": 0.05, "segregation_energy_eV": -1.0}}, {"form": "in place of Si, 1.0 Å from the plane", "such_places_per_nm2": 0.87, "r²SCAN": {"site_without_the_guest": {"neighbours": "5 Co at a mean 2.38 Å, 3 Ti at a mean 2.69 Å and 3 Si at a mean 2.63 Å", "Voronoi_volume_A3": 11.9}, "guest_to_neighbours_A": {"Co": [2.45, 2.48, 2.49, 2.51, 2.53], "Ti": [2.53, 2.75, 2.97], "Si": [2.73, 2.8, 2.85]}, "guest_Voronoi_volume_A3": 13.5, "largest_move_of_the_host_A": 0.27, "guest_Bader_charge_e": -0.35, "segregation_energy_eV": -0.85}}, {"form": "in place of Si, 1.1 Å from the plane", "such_places_per_nm2": 0.87, "r²SCAN": {"site_without_the_guest": {"neighbours": "5 Co at a mean 2.34 Å, 2 Ti at a mean 2.62 Å and 3 Si at a mean 2.64 Å", "Voronoi_volume_A3": 11.9}, "guest_to_neighbours_A": {"Co": [2.44, 2.45, 2.45, 2.5, 2.53], "Ti": [2.51, 2.81], "Si": [2.73, 2.8, 2.86], "N": [3.29, 3.84]}, "guest_Voronoi_volume_A3": 13.6, "largest_move_of_the_host_A": 0.18, "guest_Bader_charge_e": -0.28, "segregation_energy_eV": -0.85}}, {"form": "in place of Si, 3.3 Å from the plane (the tightest site)", "such_places_per_nm2": 0.87, "r²SCAN": {"site_without_the_guest": {"neighbours": "7 Co at a mean 2.33 Å and 6 Si at a mean 2.74 Å", "Voronoi_volume_A3": 10.4}, "guest_to_neighbours_A": {"Co": [2.37, 2.37, 2.38, 2.4, 2.45, 2.5, 2.54], "Si": [2.69, 2.78, 2.78, 2.85, 2.85, 3.07]}, "guest_Voronoi_volume_A3": 11.8, "largest_move_of_the_host_A": 0.22, "guest_Bader_charge_e": 0.38, "segregation_energy_eV": 0.13}}], "lowest_form": {"segregation_energy_eV": {"r²SCAN": -1.4, "PBEsol": -1.41, "RPBE": -1.34}, "agreement": "The methods agree on the sign. In r²SCAN, PBEsol and RPBE the interface binds the guest. They span 0.07 eV, or 5% of the largest."}, "cohesion": {"method": "The cell is parted between its two materials by 13 Å of vacuum, with a dipole correction, and relaxed. The change in the work of separation is the guest's energy on the faces less that in its lowest form at the interface (Rice and Wang's measure), so a positive one strengthens it and a negative one embrittles it. This is ideal brittle parting, with no plasticity, and it matters only as far as the guest gathers there. r²SCAN relaxed 4 forms on the faces, all but one from the potential. The two materials stay joined at the cell's second interface.", "lab_check": "This sort missed its lab check, of the sign of a guest's effect on adhesion. With the guest in the lowest form that counted on either face, r²SCAN (in some cases r²SCAN+rVV10) had the right sign in 12 of 13 cases where it lowers a measured adhesion, and in 6 of 11 where it raises one (3 of 11 before we found values on oxides' faces unsound, and stopped counting them). With the guest kept on the wire's face those were 9 of 13 and 9 of 11. Most of the measurements are loose, and a bare face can be far more reactive than a real one.", "doubts": ["Some of these results are doubtful; see the notes after them."], "with_the_guest_on_the_face_of_the_wire": {"form": "in place of Si, 0.6 Å beyond the outermost plane of the face of CoSi", "r²SCAN": {"site_without_the_guest": {"neighbours": "5 Co at a mean 2.35 Å and 3 Si at a mean 2.66 Å"}, "guest_off_that_site_A": 0.61, "guest_to_neighbours_A": {"Co": [2.54, 2.54, 2.6, 2.7, 2.84], "Si": [2.89, 2.97, 3.14]}, "largest_move_of_the_host_A": 0.13, "guest_Bader_charge_e": 0.1, "change_in_work_function_eV": -0.08, "segregation_energy_eV": -3.09}, "change_in_work_of_separation_eV_per_guest": {"r²SCAN": -1.69, "PBEsol": -1.44, "RPBE": -1.47}, "at_this_coverage": {"r²SCAN": {"J_m2": -0.24, "percent_of_the_clean_work": -6.0}}, "agreement": "The methods agree on the sign. In r²SCAN, PBEsol and RPBE it lowers the work of separation of the interface. They span 0.25 eV, or 15% of the largest."}, "with_the_guest_on_the_face_of_the_other_material": {"form": "2.1 Å beyond the outermost plane of the face of TiN, with one Si site left empty on the other face", "r²SCAN": {"site_without_the_guest": {"neighbours": "5 Co at a mean 2.35 Å and 3 Si at a mean 2.65 Å"}, "guest_to_neighbours_A": {"Ti": [2.69, 2.7, 3.1], "N": [3.52, 3.86, 3.91]}, "largest_move_of_the_host_A": 0.12, "guest_Bader_charge_e": -1.06, "change_in_work_function_eV": 0.14, "segregation_energy_eV": -2.72}, "change_in_work_of_separation_eV_per_guest": {"r²SCAN": -1.32, "PBEsol": -0.44, "RPBE": -1.04}, "at_this_coverage": {"r²SCAN": {"J_m2": -0.18, "percent_of_the_clean_work": -4.7}}, "agreement": "The methods agree on the sign. In r²SCAN, PBEsol and RPBE it lowers the work of this parting, which isn't the easiest. They span 0.88 eV, or 67% of the largest."}, "notes_on_the_results": {"doubts": ["In r²SCAN, PBEsol and RPBE, on the faces, the cell without the guest is magnetic, and the guest can change its moments.", "The clean CoSi parts more easily within itself, so this isn't where the joint would break, and its own atoms may also gain by staying on the other face."]}}, "structure": {"about": "The lowest form at the interface, relaxed in r²SCAN, in Å, from the guest outwards. The interface is normal to z.", "cell": [[8.764, 0.0, 0.0], [-4.382, 13.147, 0.0], [-0.73, 0.115, 23.059]], "atoms": "Sb 0.00 0.00 0.00; Co -2.37 0.17 0.38; Co 2.38 0.03 0.38; Co -0.82 -2.29 -0.53; Co -0.89 2.33 -0.39; Co 1.36 -1.24 -1.79; Ti 0.22 1.48 2.35; Si 1.49 -2.38 0.31; Si 1.48 2.43 0.33; Ti -1.31 -1.14 2.35; Co 0.07 1.01 -2.74; Si -2.17 0.98 -1.86; Si 2.20 0.94 -1.89; Si -0.79 -1.26 -2.67; Ti 1.64 -1.07 2.45; Si -2.96 -2.17 0.28; Co -3.02 -1.21 -1.83; N -1.25 0.60 3.54; Ti -2.69 1.46 2.45; Co 1.30 3.23 -1.82; N 1.67 0.68 3.53; Si -3.18 2.40 0.23; N 0.17 -1.99 3.50; Ti 3.13 1.53 2.26; Si -0.80 3.15 -2.67; Co 3.50 2.28 -0.65; Co 3.59 -2.22 -0.52; Ti 0.18 -3.69 2.20; Co 0.10 -3.39 -2.79; Si -4.38 0.12 -0.43; Si 0.07 -4.38 -0.49; Si 0.05 4.50 -0.09; Si -2.16 -3.46 -1.92; Co -2.11 0.08 -4.01; Si 2.26 -3.48 -1.91; Co 2.26 0.08 -4.01; Si 3.59 -1.25 -2.66; Ti 0.18 -0.23 4.75; N 0.19 3.24 3.50; Si 1.41 -2.06 -4.07; Co -3.02 3.19 -1.92; Si 0.03 0.14 -4.88; N -2.75 -1.96 3.53; Ti -1.25 4.11 2.34; Si 1.38 2.32 -4.09; Co -2.06 -4.45 0.25; Ti 1.62 4.13 2.36; N 3.11 -1.95 3.49; Co -2.26 4.53 0.23; Co 2.27 -4.56 0.25; Co 2.40 4.52 0.21; Ti -2.73 -3.69 2.37; Co -4.30 1.01 -2.77; Ti 4.57 -1.08 2.28; Ti 3.08 -3.66 2.28; Ti -1.26 2.38 4.72; Co -0.84 -2.11 -4.94; Si -2.98 -2.05 -4.07; Ti -2.75 -0.26 4.72; N -4.20 0.65 3.47; N -2.73 3.27 3.47; Ti 1.67 2.39 4.69; Co -0.84 2.28 -4.97; Si -2.99 2.32 -4.11; Ti -1.27 -2.88 4.69; Ti 3.13 -0.23 4.70; N 3.13 3.27 3.42; Ti 1.64 -2.87 4.69; N -1.27 -4.61 3.43; N 1.64 -4.56 3.45; Si -2.13 5.33 -1.99; Co 0.07 5.38 -2.85; Co 1.36 -5.60 -1.98; Si 2.19 5.32 -2.02; N 0.20 1.51 5.95; N -1.28 -1.14 5.96; Si 4.46 -4.36 -0.30; Co 4.47 -3.39 -2.79; Ti -4.17 4.13 2.19; N 1.66 -1.13 5.97; Co -2.12 -4.29 -4.09; Si -4.35 4.52 -0.63; Si -0.79 -5.61 -2.83; Co 2.27 -4.30 -4.08; Co -2.11 4.45 -4.11; Co 3.53 -2.11 -4.94; Co 1.35 -1.19 -6.21; Co 2.26 4.45 -4.12; Co 3.53 2.28 -4.98; Si 0.04 -4.25 -4.95; Si 4.40 0.13 -4.89; Co -0.86 -6.52 -0.80; Si -5.20 3.14 -2.76; Si 1.21 -6.57 0.07; Si -2.17 0.96 -6.25; Si 0.02 4.51 -4.97; Si 2.21 0.96 -6.27; N -2.74 1.50 5.96; Ti -4.20 2.40 4.69; Ti -1.27 -6.38 2.16; Ti 0.18 5.03 4.67; N 3.13 1.50 5.95; N -1.24 5.86 3.43; Ti 1.71 -6.34 2.40; Co -3.04 -1.18 -6.20; N 0.18 -3.76 5.92; N 1.65 5.93 3.41; Ti 4.56 -2.86 4.69; Co 1.35 3.20 -6.26; Ti 0.17 -5.51 4.62; Co 0.09 1.03 -7.13; Si -0.78 -1.22 -7.05; Si 3.59 -5.63 -2.75; N -1.28 4.14 5.91; N 4.56 -4.60 3.43; Ti -2.74 5.00 4.64; Ti -1.28 0.64 7.22; Ti 1.65 0.61 7.18; N 1.67 4.15 5.90; Co -4.29 5.38 -2.88; Si -2.15 -3.43 -6.30; Ti 0.19 -2.01 7.21; Co 3.57 -6.56 -0.59; Si 2.22 -3.43 -6.30; N -2.74 -3.75 5.93; N 4.57 -1.13 5.97; Co -3.04 3.20 -6.27; N 3.10 -3.75 5.93; Si 1.41 -6.45 -4.18; Si -0.79 3.16 -7.12; Ti 3.11 -5.50 4.65; Ti 0.21 3.26 7.15; Si 4.41 -4.25 -4.94; Co 0.08 -3.38 -7.16; N -4.18 5.89 3.38; Ti -2.75 -2.00 7.23; Si -4.37 4.51 -4.98; Si 3.58 -1.23 -7.07; Ti 4.55 -6.32 2.24; Ti 3.11 -2.00 7.23; Co 5.71 -5.56 -1.95; Co -0.85 -6.49 -5.04; Ti -2.74 3.24 7.17; N -4.19 4.14 5.90; Co -4.31 1.03 -7.12; Ti -4.18 0.61 7.25; N 0.22 -0.21 8.42; Co 1.35 -5.57 -6.30; Si -2.16 5.34 -6.36; Si 2.22 5.34 -6.36; Co -2.10 0.10 -8.35; Ti -1.28 -4.63 7.16; Co 2.27 0.09 -8.39; Ti 1.63 -4.64 7.17; N -1.27 -6.38 5.87; Si 5.83 -6.56 0.09; N -1.27 2.38 8.38; N 1.64 -6.38 5.89; Si 1.40 -2.05 -8.49; Ti -5.63 5.03 4.60; N 1.65 2.42 8.36; N -2.73 -0.25 8.48; Co 3.54 -6.49 -5.02; Si 1.40 2.33 -8.56; N -1.28 -2.95 8.41; N 3.11 -0.28 8.44; Co 0.08 5.39 -7.22; N 1.64 -2.90 8.42; Co 4.45 -3.39 -7.15; Si -0.78 -5.62 -7.17; Si -2.98 -2.06 -8.40; Si 0.07 0.14 -9.24; Si -3.00 2.34 -8.48; Ti -1.28 5.90 7.15; Ti 1.64 5.87 7.10; Si -5.19 3.16 -7.15; Ti 6.04 -5.51 4.61; Co -0.83 -2.08 -9.24; Ti -1.21 -1.17 9.45; Si 5.77 -6.44 -4.17; Co -0.81 2.30 -9.32; Ti 0.20 1.55 9.52; Ti 4.58 -4.63 7.16; Ti -5.65 3.26 7.16; N -4.19 2.37 8.43; Co -2.09 -4.30 -8.45; N 0.21 5.04 8.31; Co 2.28 -4.29 -8.46; Si 3.59 -5.63 -7.16; Ti 1.63 -1.18 9.59; N 4.57 -6.37 5.89; Co -2.09 4.47 -8.48; Co 2.27 4.46 -8.50; Co -4.31 5.39 -7.23; N 4.57 -2.90 8.42; N 0.18 -5.56 8.36; Ti 3.07 1.52 9.50; N -2.74 4.99 8.38; Ti -4.17 5.87 7.14; Ti -2.71 1.52 9.66; Co 3.52 -2.11 -9.29; Co 5.73 -5.57 -6.30; Si 4.38 0.16 -9.21; Si 0.06 -4.21 -9.33; Co 3.51 2.26 -9.41; Ti 0.15 -3.86 9.57; N -2.74 -5.51 8.34; Ti -1.24 4.19 9.40; Si 0.07 4.52 -9.38; N 3.11 -5.55 8.33; Ti 1.65 4.21 9.56; Ti -4.19 -1.13 9.69; Ti 3.11 -3.82 9.48; Ti -2.74 -3.82 9.65; Co 1.38 -1.11 -10.64; Si 1.40 -6.44 -8.59; Si -2.15 0.97 -10.61; Co -3.05 -1.14 -10.43; Si 4.42 -4.23 -9.31; N -5.65 4.96 8.32; Ti -4.20 4.12 9.59; Si -4.38 4.54 -9.37; Co 1.36 3.23 -10.82; Si -0.99 -1.11 -11.28; Si 2.25 1.00 -11.13; Si -2.13 -3.33 -10.71; Ti -1.29 -6.45 9.39; Co -0.05 0.95 -11.44; Co -3.04 3.23 -10.59; Co -0.85 -6.47 -9.46; Ti 1.65 -6.43 9.56; Si 2.27 -3.32 -10.92; Co 0.06 -3.14 -11.46; Si -0.91 3.09 -11.44; Si 3.64 -1.11 -11.32; Co 3.55 -6.47 -9.41; Co 1.39 -5.47 -10.73; Si 5.79 -6.45 -8.59; Co -4.17 0.99 -11.42; Si -2.15 5.37 -10.91; Ti 4.57 -6.37 9.54; Si 3.66 3.14 -11.52; Si 2.24 5.48 -11.12; Si -0.76 -5.36 -11.51; Co 4.53 -3.22 -11.45; Co -0.73 5.47 11.47; Si 3.62 -5.49 -11.50; Co 5.76 -5.47 -10.71; Co -5.01 5.58 11.47"}, "notes_on_the_results": {"doubts": ["r²SCAN gives CoSi moments here that are probably that functional's error, and which have moved its values at such interfaces by up to about 30%. So the other methods are the better guide.", "In r²SCAN, at the interface, the cell without the guest is magnetic, which may be an artefact."]}, "run_times": ["relaxations with the learned potential PET-MAD, which propose the guest's sites, 3 runs (128 to 249 atoms): 85 to 1,041 s each on 16 vCPUs (AMD EPYC).", "r²SCAN relaxation, 2 runs (128 atoms): 131 to 231 s each on 8 vCPUs (AMD EPYC).", "r²SCAN single point, with a search for lower electronic states, in the DFT code, 12 runs (128 to 249 atoms): 32 to 314 s each on one H200.", "r²SCAN single point, with a search for lower electronic states, in the DFT code (128 atoms): 546 s on 16 vCPUs (AMD EPYC).", "PBEsol stresses of the perfect crystal, for its lattice, in the DFT code (8 atoms): 11 s on 16 vCPUs (AMD EPYC).", "PBEsol single point, with a search for lower electronic states, in the DFT code (128 atoms): 305 s on 16 vCPUs (AMD EPYC).", "PBEsol single point, with a search for lower electronic states, in the DFT code, 6 runs (128 to 249 atoms): 21 to 80 s each on one H200.", "RPBE stresses of the perfect crystal, for its lattice, in the DFT code (8 atoms): 11 s on 16 vCPUs (AMD EPYC).", "RPBE single point, with a search for lower electronic states, in the DFT code (128 atoms): 354 s on 16 vCPUs (AMD EPYC).", "RPBE single point, with a search for lower electronic states, in the DFT code, 2 runs (128 to 249 atoms): 24 to 82 s each on one H100.", "r²SCAN relaxation, 6 runs (249 atoms): 16 to 74 s each on one H200.", "r²SCAN relaxation, 8 runs (249 atoms): 331 to 459 s each on 16 vCPUs (AMD EPYC, Intel Xeon).", "RPBE single point, with a search for lower electronic states, in the DFT code, 5 runs (249 atoms): 40 to 81 s each on one H200.", "r²SCAN relaxation (249 atoms): 57 s on one H100.", "r²SCAN single point, with a search for lower electronic states, in the DFT code (249 atoms): 187 s on one H100.", "PBEsol single point, with a search for lower electronic states, in the DFT code (249 atoms): 86 s on one H100."]}